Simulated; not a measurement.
{"formula": "Bi2Pd(SeO3)4", "space_group": "P2_1/c", "property": "dielectric response", "method": {"name": "r²SCAN perturbation theory, at 0 K", "program": "dft", "known_error": "In our tests of r²SCAN on salts of Pb or Bi, without spin–orbit coupling, the static permittivity was typically 17% from the measured one and up to 68% (12 crystals), and no electronic permittivity under 10 was compared with a measurement."}, "notes": ["The indices and the reflectance, at normal incidence, hold well below the gap and above the vibrations, and the polarisability is by Clausius and Mossotti's relation. A single permittivity is a mean over directions, and the single index and the reflectance follow from the mean electronic permittivity. The principal indices are listed lowest first, and the birefringence is their spread.", "Tensors have x along a and y in the plane of a and b, and a Born tensor is that of the atom at its site's listed position, with a row for each direction of the field. An element's sites are numbered in the structure's order.", "The listed frequencies are harmonic, at Γ and transverse, with each degenerate set given once. Stability away from Γ wasn't calculated."], "structure": {"cell": {"a": 10.84, "b": 7.235, "c": 8.133, "beta": 109.7}, "sites": [["Bi", "4e", 0.4063, 0.122, 0.2563], ["Pd", "2a", 0, 0, 0], ["Se", "4e", 0.135, 0.1703, 0.3876], ["Se", "4e", 0.3151, 0.6738, 0.3633], ["O", "4e", 0.0647, 0.119, 0.8201], ["O", "4e", 0.1557, 0.0984, 0.194], ["O", "4e", 0.2963, 0.2178, 0.4802], ["O", "4e", 0.3257, 0.6166, 0.5698], ["O", "4e", 0.4078, 0.5151, 0.3044], ["O", "4e", 0.427, 0.6445, 0.9194]], "relaxed_in": "r²SCAN", "starting_structure": "a calculated one from the Materials Project"}, "values": {"static_permittivity": 17.4, "electronic_permittivity": 4.24, "ionic_permittivity": 13.1, "refractive_index": 2.06, "principal_refractive_indices": [2.001, 2.035, 2.14], "birefringence": 0.139, "reflectance_below_the_gap": 0.12, "electronic_polarisability_Å3_per_formula_unit": 37.2, "static_permittivity_tensor": [[13.6, 0, -5.7], [0, 14.2, 0], [-5.7, 0, 24.3]], "electronic_permittivity_tensor": [[4.07, 0, -0.19], [0, 4.14, 0], [-0.19, 0, 4.51]], "born_charges_e": [{"site": "Bi", "mean": 4.98, "tensor": [[4.62, -1.02, -0.44], [-0.17, 4.89, -0.05], [-0.13, -0.05, 5.43]]}, {"site": "Pd", "mean": 1.65, "tensor": [[1.75, 1.06, 0.03], [1.37, 1.0, -0.13], [0.34, 0.05, 2.21]]}, {"site": "Se1", "mean": 2.84, "tensor": [[3.0, -1.05, 0.72], [-0.93, 2.76, 0.51], [-0.12, 1.21, 2.75]]}, {"site": "Se2", "mean": 2.89, "tensor": [[2.52, 0.01, -1.12], [0.69, 3.19, -0.1], [-1.49, -0.01, 2.95]]}, {"site": "O1", "mean": -1.5, "tensor": [[-1.56, -1.53, 0.04], [-0.77, -2.15, 0], [0.43, 0.63, -0.8]]}, {"site": "O2", "mean": -1.85, "tensor": [[-1.89, -0.07, -0.38], [0.33, -1.03, -1.18], [0.23, -0.53, -2.64]]}, {"site": "O3", "mean": -2.08, "tensor": [[-2.64, -0.32, -0.31], [0.05, -1.17, -0.7], [-0.68, -0.97, -2.44]]}, {"site": "O4", "mean": -2.05, "tensor": [[-1.06, -0.5, 1.1], [-0.18, -1.83, 1.24], [0.33, 0.98, -3.25]]}, {"site": "O5", "mean": -1.88, "tensor": [[-2.61, 0.18, 0.53], [0.71, -1.97, -0.25], [1.16, -0.59, -1.05]]}, {"site": "O6", "mean": -2.17, "tensor": [[-1.26, 0.25, -0.15], [1.21, -3.19, 0.16], [0.09, -0.77, -2.06]]}], "infrared_active_frequencies_cm-1": [32, 42, 53, 69, 70, 80, 92, 98, 99, 106, 109, 116, 128, 137, 140, 150, 151, 158, 164, 166, 180, 182, 199, 213, 216, 224, 233, 240, 250, 263, 290, 323, 326, 352, 353, 379, 381, 398, 401, 448, 464, 539, 539, 563, 573, 616, 624, 672, 674, 705, 706, 728, 760, 804, 804, 814, 818], "permittivity_that_each_adds": [0.4, 0.09, 2.82, 2.33, 0.0, 0.81, 1.03, 0.26, 0.07, 0.07, 0.06, 0.91, 0.2, 0.28, 0.17, 0.37, 0.05, 0.06, 0.02, 0.01, 0.23, 0.25, 0.05, 0.04, 0.06, 0.05, 0.02, 0.04, 0.14, 0.04, 0.03, 0.26, 0.06, 0.21, 0.09, 0.02, 0.11, 0.01, 0.04, 0.0, 0.22, 0.04, 0.01, 0.15, 0.0, 0.35, 0.02, 0.12, 0.04, 0.23, 0.04, 0.1, 0.0, 0.0, 0.0, 0.04, 0.01], "other_optical_frequencies_cm-1": [44, 48, 50, 57, 66, 71, 84, 91, 100, 106, 112, 114, 127, 131, 136, 142, 151, 158, 161, 167, 175, 198, 214, 220, 221, 232, 242, 256, 301, 311, 342, 344, 374, 391, 400, 401, 451, 460, 499, 506, 532, 542, 647, 675, 682, 696, 699, 721, 747, 749, 801, 807, 823, 833], "highest_polar_longitudinal_frequency_cm-1": 834}, "ground_state": {"method": "r²SCAN", "program": "dft", "energy_above_hull_meV_per_atom": 0, "magnetic_order": "none"}, "notes_on_the_results": {"notes": ["Of the 13.1 that the ions add to the mean permittivity, 2.82 comes from the vibration at 53 cm⁻¹ (kinetic energy 31% Pd, 30% Bi, 22% Se and 17% O) and 2.33 from that at 69 cm⁻¹ (42% Se, 30% Bi and 27% O). The lowest vibration that adds 0.1 or more is at 32 cm⁻¹ (33% Pd, 24% Se, 24% O and 18% Bi), and adds 0.40. The polar vibrations' mean frequency, weighted by what each adds and taken over inverse squares, is 74 cm⁻¹.", "The lowest optical vibration's kinetic energy is 33% Pd, 24% Se, 24% O and 18% Bi, and the highest one's 88% O and 12% Se.", "The structure's symmetry forbids piezoelectricity.", "The remaining notes are on the crystal's structure and ground state.", "Without spin–orbit coupling, a wide gap in r²SCAN of an oxide of Bi is typically within about 10% of the measured edge of absorption."]}, "run_times": {"this_property": ["r²SCAN DFPT Γ-point phonons, permittivity and Born charges with their ground state (38 atoms, 24 k-points, further k-points of its own for the field's response): 3.9 min on 16 vCPUs (AMD EPYC).", "r²SCAN DFPT Γ-point phonons with their ground state (38 atoms, 96 k-points): 15 min on 16 vCPUs (AMD EPYC).", "Together these used 5.1 vCPU-hours."]}}